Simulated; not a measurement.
{"formula": "CuScS2", "space_group": "P2/m", "property": "relaxed structure and formation energy", "method": {"name": "r²SCAN", "program": "dft", "known_error": "On compounds other than oxides and halides in our tests, it missed measured formation enthalpies by 0.06 eV per atom and volumes by 1.6% on average. Its competing phases and elements may have used any of our builds. Put on one zero, their energies agreed within 0.13 meV per atom in nine of ten, but about one magnetic run in fifty ended in another state."}, "notes": ["A learned potential took the relaxation's first steps, and DFT finished it. No distortion of lower symmetry was looked for, except any that an order of spins or orbitals brings, so the crystal may be unstable against one.", "The hull is built from a list of measured and predicted phases of these elements, in the same method. Most of those were relaxed by a learned potential and then loosely by DFT, which in a few left the potential's cell as it was.", "In our tests the cohesive energies of 22 transition metals missed by 0.4 eV per atom on average, and a compound carries its elements' errors in proportion.", "A label such as Sc1 counts that element's sites, in the structure's order.", "The formation energy is relative to fcc Cu, hcp Sc (ferromagnetic in r²SCAN, unlike the real metal; the moments lower that metal by about 40 meV per Sc atom) and orthorhombic S₈.", "r²SCAN puts Cu's and Ag's filled d levels too high, so such a compound's gap is typically 0.6 to 1.1 eV too narrow, and can close."], "values": {"formation_energy_eV_per_atom": -1.489, "energy_above_hull_meV_per_atom": 0, "cohesive_energy_eV_per_atom": 4.95, "band_gap_eV": 0.9, "gap_is_direct": false, "least_direct_gap_eV": 1.45, "density_g_per_cm3": 3.95, "volume_Å3_per_atom": 18.15, "magnetic_order": "none", "dimensions_of_bonding": 3, "is_polar": false, "nearest_neighbours_Å": {"Cu–S": 2.29, "Sc–S": 2.58}, "neighbours": {"Cu": "4 S (3 at 2.29 and 1 at 2.38 Å), 1 Cu at 2.67 Å and 3 Sc (1 at 3.12 and 2 at 3.19 Å) [CuS₄ tetrahedron, angles 106 to 113°]", "Sc1": "6 S (2 at 2.58 and 4 at 2.60 Å) and 2 Cu at 3.12 Å [ScS₆ octahedron]", "Sc2": "6 S (4 at 2.59 and 2 at 2.61 Å) and 4 Cu at 3.19 Å [ScS₆ octahedron]", "S1": "2 Cu at 2.29 and 2.38 Å and 3 Sc (1 at 2.58 and 2 at 2.59 Å)", "S2": "2 Cu at 2.29 Å (109° apart) and 3 Sc (2 at 2.60 and 1 at 2.61 Å)"}, "shortest_distances_of_other_pairs_Å": {"Sc–Sc": 3.72}, "lowest_mixture_of_other_formulas": [{"formula": "Cu3ScS3", "space_group": "R-3", "share_of_atoms": 0.583, "formation_energy_eV_per_atom": -0.939, "structure_is_from": "the Materials Project"}, {"formula": "Sc2S3", "space_group": "Fddd", "share_of_atoms": 0.417, "formation_energy_eV_per_atom": -2.197, "structure_is_from": "the Materials Project"}], "energy_above_that_mixture_meV_per_atom": -26}, "measured": ["Measured on ScCuS2 (P3m1): band gap 1.8 eV (optical absorption).", "Measured on ScCuS2 (P3m1): band gap 2.05 eV (powder, diffuse reflection spectroscopy).", "Measured on ScCuS2 (P3m1): smallest direct gap 2.3 eV (optical absorption).", "Measured on ScCuS2 (P3m1): volume 18.40 Å³/atom (diffraction)."], "structure": {"cell": {"a": 6.049, "b": 3.728, "c": 6.44, "beta": 90.01}, "sites": [["Cu", "2m", 0.3839, 0, 0.3239], ["Sc", "1a", 0, 0, 0], ["Sc", "1f", 0, 0.5, 0.5], ["S", "2m", 0.238, 0, 0.667], ["S", "2n", 0.2416, 0.5, 0.165]], "relaxed_in": "r²SCAN", "before_relaxation": {"source": "a calculated one from the Alexandria database", "space_group": "P2/m", "cell": {"a": 6.073, "b": 3.746, "c": 6.462, "beta": 90.06}, "sites": [["Cu", "2m", 0.3812, 0, 0.3248], ["Sc", "1a", 0, 0, 0], ["Sc", "1f", 0, 0.5, 0.5], ["S", "2m", 0.2381, 0, 0.668], ["S", "2n", 0.2409, 0.5, 0.1641]]}}, "notes_on_the_results": {"notes": ["Through its 4 S, Cu shares edges with 1 Cu and 3 Sc, and corners with 2 Cu (Cu–S–Cu 109°) and 6 Sc. Through its 6 S, Sc1 shares edges with 2 Cu and 6 Sc, and corners with 8 Cu. Through its 6 S, Sc2 shares edges with 4 Cu and 6 Sc, and corners with 4 Cu.", "Another structure of this formula, a measured one (COD 1527295) in space group P3m1, lies 4 meV per atom below the crystal, which counts as a tie, and has nearly the same volume.", "No moments survive from a start with parallel spins.", "The band gap is indirect, from Γ to the zone-boundary point k = (0.5, 0.5, −0.5). The least direct gap lies at Γ. Here k is in the reciprocal axes of the conventional cell."]}, "run_times": {"relaxation_and_ground_state": ["The learned potential PET-MAD, first guess at the structure, which DFT may not use (8 atoms): 14 s on 4 vCPUs (AMD EPYC).", "r²SCAN single point, 2 runs (8 atoms): 12 s (60 k-points, spin-polarised) and 13 s (240 k-points) on 4 vCPUs (AMD EPYC).", "r²SCAN relaxation (8 atoms, 60 k-points, 5 steps): 9 s on 4 vCPUs (AMD EPYC).", "r²SCAN single point with band energies (8 atoms, 168 k-points, bands at 210 k-points): 8 s on 16 vCPUs (AMD EPYC).", "r²SCAN single point with band energies (8 atoms, 168 k-points, bands at 10 k-points): 9 s on 4 vCPUs (AMD EPYC).", "Together these used 5.9 vCPU-minutes."]}}